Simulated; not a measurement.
{"formula": "Zr3Mn", "space_group": "Immm", "property": "Bader charges", "method": {"name": "r²SCAN, with Bader's analysis of the density", "program": "our DFT code", "known_error": "In our tests on over 100 crystals, our DFT code's and VASP's mean charges of an element differed by 0.01 e in the median, and by about 0.3 e at most, in perchlorates, where our DFT code's match a calculation with all the electrons."}, "notes": ["A Bader charge is not an oxidation state: in a salt it's usually smaller, and in an alloy it also counts how the atoms share the space.", "Our own script averages the atoms' charges, and gives any maximum of the density on a bond between two like atoms of a non-metal or metalloid to those atoms.", "Electrons between the atoms, as in an electride, count as an atom's unless the density has a maximum there.", "The remaining notes are on the crystal's structure and ground state.", "r²SCAN can give a metal moments that are too large, or that the real one lacks, and can choose the wrong order."], "caution": "The crystal's structure or ground state is in some doubt; see the notes after the results.", "structure": {"cell": {"a": 4.271, "b": 4.402, "c": 9.102}, "sites": [["Zr", "2a", 0, 0, 0], ["Zr", "4j", 0.5, 0, 0.2552], ["Mn", "2c", 0.5, 0.5, 0]], "relaxed_in": "r²SCAN", "starting_structure": "a calculated one from the Alexandria database"}, "values": {"mean_charges_e": {"Zr": 0.32, "Mn": -0.97}, "mean_basin_volumes_Å3": {"Zr": 20.9, "Mn": 22.8}}, "ground_state": {"method": "r²SCAN", "program": "our DFT code", "energy_above_hull_meV_per_atom": 107, "magnetic_order": "antiferromagnetic"}, "notes_on_the_results": {"notes": ["The remaining notes are on the crystal's structure and ground state.", "The crystal's relaxation moved far from the starting structure.", "The crystal's relaxation began in space group Imm2 with 4 atoms in the primitive cell, and ended within 0.03 Å of the higher symmetry of space group Immm.", "Another structure of this formula, one built by analogy with a form of Zr₃Fe, in space group Cmcm, lies 29 meV per atom below the crystal.", "Against the structure on which the magnetic orders were first compared, the lowest one's relaxation strains the crystal by up to 15.5% and shifts atoms by up to 0.09 Å."]}, "run_times": {"this_property": ["Our DFT code, r²SCAN single point with Bader charges (8 atoms, 512 k-points, spin-polarised): 27 s on 16 vCPUs (Intel Xeon)."]}}